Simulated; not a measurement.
{"property": "adsorption energy", "adsorbate": "InMe3", "adsorbate_name": "trimethylindium", "adsorbate_formula": "C3H9In", "surface": "bare Ir(111)", "series": ["Adsorption of the compounds MMe3 on bare Ir(111), changing the central atom M", "Adsorption of InMe3 on the close-packed faces of bare metals, changing the metal"], "definition": "The energy of the slab with one adsorbate, less those of the relaxed clean slab and the free adsorbate, so that a negative one means binding. It has no zero-point, thermal or spin–orbit term.", "method": "Plane-wave PAW DFT, with a dipole correction and Gaussian smearing of 0.2 eV, extrapolated to none. r²SCAN+rVV10 relaxed the slabs at a cutoff of 570 eV with a shifted 2×2 mesh, and their energies are single points with a shifted 3×3 mesh. rev-vdW-DF2 and vdW-DF2 each relaxed the lowest structure and its references again, with no search of its own (so a looser form may be lower in it) and with the slab scaled to its own lattice, at 510 eV (570 for vdW-DF2). The free adsorbate is in a box, at Γ with 0.01 eV of smearing, relaxed from a conformer that the learned potential OrbMol chose. The DFT code's cutoffs are the middle of a smooth edge, and its single points have its search for lower electronic states. The slab's runs have no spin.", "slab": "The slab was cut from the bulk crystal, with 4 atomic layers. The lowest 2 are held at the bulk's places. Its cell has 64 Ir, and one adsorbate on one side, which is 0.98 per nm².", "search": "The learned potential PET-MAD with D3 and another learned potential proposed poses from 240 starts and 48 further moves. DFT took a few steps in 11 trials, and went on to relax 7. The search was for the whole molecule, and didn't look for its reactions, whose products may lie much lower. Starts were put in contact, so a barrier may lie between the gas and a structure here.", "known_errors": "Against 21 measured energies of atoms, CH₃, CO and NO on late transition metals, most at a higher coverage than ours, r²SCAN+rVV10 failed our check. It missed them by 0.55 eV on average (23% of their mean), always binding too strongly, and changes between like cases by 0.14 eV (38%). The other methods' errors in the energies were 20% in rev-vdW-DF2, 8% in vdW-DF2 and 8% in RPBE. For CO and NO alone r²SCAN+rVV10's error was 51%, and it put CO on another site on 4 of 5 metals where it is measured on top. None of those adsorbates had In. Against the RPA on its own structures, on Cu, Ru, Mo and TiN, r²SCAN+rVV10 bound molecules more strongly by 0.42 eV on average (44%, in 38 cases), and atoms and radicals by 0.45 eV (12%, in 17). rev-vdW-DF2 did so by 21% and 13%. In 70 random cases, two searches that were at least as thorough as this one differed by over 0.05 eV in five (by up to 1.2 eV, or about 50%), and in a sixth only one of them found a minimum with the molecule whole. So a lower structure is missed in a few per cent or more. In 25 cases, 1.3 to 2 times the area moved the energy by 0.02 eV on average (1%), and 0.19 at most. On ten metallic faces two more held layers moved CO's and O's energies by 0.06 eV on average (2%), and by 0.13 at most. ", "outcome": "No start stayed whole when DFT relaxed it, even one that began with no bond to the surface, so there is no value for the whole adsorbate. The rest is for the lowest product of those starts or of the same at other sites, which needn't be the lowest that there is.", "energy_of_that_product_eV": {"r²SCAN+rVV10": -3.75, "rev-vdW-DF2": -3.37}, "in_r²SCAN+rVV10": {"geometry": {"about": "A bond here is a distance within 0.4 Å of the sum of two covalent radii, or 0.3 Å with H.", "binding": "It is split into CH3In (bonded to the surface's Ir) and 2 × CH3 (bonded to the surface's Ir). Within the adsorbate 2 In–C bonds opened.", "bonds_to_the_surface": {"adsorbate In (which had bonds to 3 C) to surface Ir": {"ang": [2.67, 2.72, 2.74], "bond_index_ICOBI": [0.46, 0.42, 0.4]}, "adsorbate C (which had bonds to 3 H and 1 In) to surface Ir": {"ang": [2.11, 2.12], "bond_index_ICOBI": [0.68, 0.68]}}, "height_of_its_lowest_In_over_the_outermost_Ir_ang": 2.19, "its_most_changed_bonds_free_and_adsorbed_ang": {"In–C": [[2.169, 2.136]]}, "largest_move_in_the_slab_but_for_H_ang": {"Ir": 0.14}, "shortest_distance_to_its_periodic_images_ang": 5.13}, "rVV10's_term_within_the_whole_eV": -0.68, "bader_charges_e": {"net_on_the_adsorbate's_atoms": 0.38, "at_its_closest_bonds_before_and_after": {"adsorbate In (which had bonds to 3 C)": [1.23, 0.98], "adsorbate C (which had bonds to 3 H and 1 In)": [-0.38, -0.14], "surface Ir": [-0.07, -0.25]}}, "dipole_of_the_free_adsorbate_debye": 0.01, "work_function_clean_and_covered_eV": [5.63, 4.65], "d_band_centre_of_the_clean_site_from_the_fermi_level_eV": {"Ir": -2.32}, "other_relaxed_structures": [{"binding": "It is split into CH3In (bonded to the surface's Ir) and 2 × CH3 (bonded to the surface's Ir). Within the adsorbate 2 In–C bonds opened.", "energy_from_the_same_zero_eV": -3.59}], "structure": {"about": "In Å, from the slab's nearest atom, with z along the outward normal.", "cell_ang": [[10.844, 0.0, 0.0], [-5.422, 9.391, 0.0], [0.0, 0.0, 28.0]], "adsorbate": ["In 2.79 -3.12 2.09", "C -0.20 -4.79 2.13", "H 0.66 -5.32 2.55", "H -0.24 -3.77 2.53", "H -1.11 -5.32 2.43", "C 2.67 -3.12 4.23", "H 3.01 -4.08 4.60", "H 1.63 -2.96 4.52", "H 3.29 -2.32 4.62", "C -0.05 0.04 2.11", "H 0.96 0.20 2.49", "H -0.44 -0.91 2.49", "H -0.70 0.85 2.45"], "nearest_atoms_of_the_slab": ["Ir 0.00 0.00 0.00", "Ir -0.02 -4.71 0.03", "Ir 4.11 -2.33 -0.09", "Ir 2.72 -4.74 -0.09", "Ir 1.34 -2.34 -0.10", "Ir -1.35 2.36 -0.12", "Ir -2.72 -4.71 -0.12", "Ir -1.36 -7.06 -0.13", "Ir -1.37 -2.35 -0.13", "Ir 2.73 0.00 -0.11", "Ir 1.37 -7.06 -0.12", "Ir -2.73 -0.01 -0.12", "Ir 1.36 2.35 -0.13", "Ir 5.44 -4.71 -0.11"]}}, "as_the_other_functionals_relaxed_it": {"rev-vdW-DF2": {"lattice_longer_by_percent": 0.6, "bond_from_its_In_to_Ir_ang": 2.68}, "vdW-DF2": {"lattice_longer_by_percent": 4.0, "bond_from_its_In_to_Ir_ang": 2.73}}, "orbital_levels_from_the_vacuum_eV": {"about": "An empty level within 1.2 eV of the vacuum is left out.", "r²SCAN+rVV10": {"free_adsorbate": {"highest_filled": -6.04, "lowest_empty": -1.29}}}, "runs_below": "They are those on the slab with its adsorbate, and any that ran out of memory. The references' had like inputs, and are left out with their warnings. The first steps were stopped after six on purpose, which the DFT code can call a failure.", "run_times": ["relaxations with a learned potential, and not DFT (77 atoms): 33 s on one shared H100.", "search for poses with the learned potential PET-MAD-S 1.6.0 and D3 (77 atoms): 1,202 s on 16 vCPUs (AMD EPYC).", "r²SCAN+rVV10 first steps from several poses in the DFT code, 4 runs (77 atoms): 319 to 1,118 s each on 8 vCPUs (AMD EPYC).", "r²SCAN+rVV10 relaxation, 7 runs (77 atoms): 113 to 1,875 s each on 8 vCPUs (AMD EPYC, Intel Xeon).", "r²SCAN+rVV10 single point, 2 runs (77 atoms): 478 to 861 s each on 8 vCPUs (AMD EPYC).", "rev-vdW-DF2 relaxation (77 atoms): 525 s on 8 vCPUs (AMD EPYC).", "rev-vdW-DF2 single point (77 atoms): 149 s on 8 vCPUs (AMD EPYC).", "vdW-DF2 relaxation (77 atoms): 758 s on 8 vCPUs (AMD EPYC).", "vdW-DF2 single point (77 atoms): 177 s on 8 vCPUs (AMD EPYC)."]}